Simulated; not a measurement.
{"formula": "Ni2As", "space_group": "P4/nmm", "property": "Bader charges", "method": {"name": "r²SCAN, with Bader's analysis of the density", "program": "our DFT code", "known_error": "In our tests on over 100 crystals, our DFT code's and VASP's mean charges of an element differed by 0.01 e in the median, and by about 0.3 e at most, in perchlorates, where our DFT code's match a calculation with all the electrons."}, "notes": ["Sites are numbered by element in the order of the structure's list, and are given only where an element's atoms differ by 0.05 e or more.", "A Bader charge is not an oxidation state: in a salt it's usually smaller, and in an alloy it also counts how the atoms share the space.", "Our own script averages the atoms' charges, and gives any maximum of the density on a bond between two like atoms of a non-metal or metalloid to those atoms.", "Electrons between the atoms, as in an electride, count as an atom's unless the density has a maximum there."], "caution": "The crystal's structure or ground state is in some doubt; see the notes after the results.", "values": {"mean_charges_e": {"Ni": 0.14, "As": -0.28}, "charges_of_unlike_sites_e": {"Ni1": 0.08, "Ni2": 0.21}, "mean_basin_volumes_Å3": {"Ni": 10.8, "As": 15.6}}, "structure": {"origin_choice": 2, "cell": {"a": 3.576, "c": 5.803}, "sites": [["Ni", "2a", 0.75, 0.25, 0], ["Ni", "2c", 0.25, 0.25, 0.3352], ["As", "2c", 0.25, 0.25, 0.7297]], "relaxed_in": "r²SCAN", "starting_structure": "a calculated one from the Alexandria database"}, "ground_state": {"method": "r²SCAN", "program": "our DFT code", "energy_above_hull_meV_per_atom": 43, "magnetic_order": "none"}, "notes_on_the_results": {"notes": ["The remaining notes are on the crystal's structure and ground state.", "Another structure of this formula, one built by analogy with a form of Pd₂As, in space group Cmc2_1, lies 33 meV per atom below the crystal."]}, "run_times": {"this_property": ["Our DFT code, r²SCAN single point with Bader charges (6 atoms, 1,210 k-points): 14 s on 4 vCPUs (AMD EPYC)."]}}